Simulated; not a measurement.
{"material": "I4₁/amd YSi₂(001) on Imm2 Cu₂GeTe₃(010)", "family": "joints between two conductors", "design": {"substrate": "Cu2GeTe3", "film": "YSi2", "fit": 1}, "method": "One abrupt interface between two stoichiometric slabs in vacuum, at 0 K, with the film strained to the substrate. Indices are on the axes of each space group's standard setting. Each crystal was relaxed beforehand in r²SCAN+rVV10 in VASP. The learned potential PET-MAD ranked its faces and endings, and with D3 chose the arrangement, and but for magnetic metals and some other magnets set the film's thinning and inner displacements and each slab's far face, which DFT holds as they are. r²SCAN+rVV10 in our DFT code (PAW, 480 eV, dipole correction) relaxed up to 6 Å on each side of the interface, and the same atoms of each slab alone, for up to three pairs of endings. The values are those of the pair with the highest work of separation less the cost of its two cuts, which is the potential's less what the bare slabs gain in DFT.", "check_against_measurements": {"summary": "The works were compared with published values for 30 pairs. The 6 pairs of solid elements, whose values rest on estimated surface energies, were 0.27 J/m² off (root mean square), but the 24 of a metal on a carbide, nitride or boride, mostly measured as liquid drops and then raised by 28% (the median by which the solid metals' calculated surface energies exceed their liquids' measured surface tensions), were 1.3 J/m² too high on average, and their differences hardly beat predicting none (1.15 against 1.26 J/m²). The work functions of 41 faces, nearly all of elements, were 0.31 eV off, and 0.11 eV too low on average. Works between other compounds, and the distance, are unchecked. About a fifth of the library was added after this comparison: most of its magnets, ordered alloys and semimetals, every crystal of over 24 atoms, and those with Pr, Nd or a noble gas.", "properties": {"work of separation": {"bar": "missed, with an error in a change of 1.18 J/m², against a bar of 0.45 and 1.44 for predicting no change", "least_change_taken_as_resolved": "1.45 J/m²"}, "contact potential": {"bar": "missed, with an error in a change of 0.41 eV, against a bar of 0.30 and 0.82 for predicting no change", "least_change_taken_as_resolved": "0.45 eV"}}}, "warnings": ["Nothing tests how far the two crystals would react in time, or whether this interface could be grown. Other faces, endings or oxygen contents can give very different values."], "caution": "Some of these results are doubtful; see the notes after them.", "substrate": {"formula": "Cu2GeTe3", "space_group": "Imm2", "lattice_lengths_A": [4.28, 12.592, 5.886], "face": "(010)", "cells_in_the_ending": 1, "outer_planes_before_relaxing": "CuTe, GeTe at 2.2 Å", "on_the_relaxed_bare_face": "each element's outermost atom lies at a depth of 0.0 Å for Te, 0.7 Å for Cu and 2.3 Å for Ge", "bare_work_function_eV": 4.63}, "film": {"formula": "YSi2", "space_group": "I4_1/amd", "lattice_lengths_A": [3.953, 3.953, 14.593], "face": "(001)", "cells_in_the_ending": 1, "outer_planes_before_relaxing": "Si, Y at 1.2 Å, Si at 2.4 Å", "on_the_relaxed_bare_face": "each element's outermost atom lies at a depth of 0.0 Å for Si and 1.1 Å for Y", "note": "The lattice lengths are the unstrained crystal's, and the bare levels the strained film's.", "bare_work_function_eV": 4.52}, "fit": "10 cells of YSi₂(001) on 6 of Cu₂GeTe₃(010), with [2-10] along [100], in 151.2 Å² and 192 atoms; the film is strained by −0.1% and −3.1% in the plane and +2.3% along its normal", "values": {"work_of_separation_J_per_m2": 1.07, "shortest_distance_across_A": 2.28, "contact_potential_eV": -0.11}, "standard_errors": {}, "definitions": {"work_of_separation_J_per_m2": "The energy to part the interface into two relaxed slabs, with the film still strained.", "shortest_distance_across_A": "The shortest distance between an atom of the substrate and one of the film.", "contact_potential_eV": "The film's work function less the substrate's, on the bare faces that join."}, "search": ["the learned potential PET-MAD, with D3's dispersion, relaxed 32 placings, and has a work of separation of 1.00 J/m² for this one", "Cu₂GeTe₃ ends, before relaxing and in one cell of its face, in CuTe, GeTe at 2.2 Å", "YSi₂ ends, before relaxing and in one cell of its face, in Si, Y at 1.2 Å, Si at 2.4 Å"], "other_endings": [], "bonding": "shortest distance across 2.28 Å (Si–Cu, the film's atom first); contacts within 1.17 times their covalent radii and 0.7 Å of both atoms' shortest: Si–Cu 7.9 per nm² at 2.28–2.45 Å, Si–Te 4.0 per nm² at 2.53–2.77 Å, Si–Ge 0.7 per nm² at 2.53 Å, Y–Cu 2.6 per nm² at 2.95–3.01 Å, Y–Te 4.0 per nm² at 3.02–3.19 Å", "structure": {"cell_A": [[8.56, 0.0, 0.0], [0.0, 17.658, 0.0], [0.0, 0.0, 40.32]], "symbols": "Te Cu Ge Te Cu Te Te Cu Ge Te Cu Te Te Cu Ge Te Cu Te Te Cu Ge Te Cu Te Te Cu Ge Te Cu Te Te Cu Ge Te Cu Te Te Cu Ge Te Cu Te Te Cu Ge Te Cu Te Te Cu Ge Te Cu Te Te Cu Ge Te Cu Te Te Cu Ge Te Cu Te Te Cu Ge Te Cu Te Si Y Si Si Y Si Si Y Si Si Y Si Si Y Si Si Y Si Si Y Si Si Y Si Si Y Si Si Y Si Si Y Si Si Y Si Si Y Si Si Y Si Si Y Si Si Y Si Si Y Si Si Y Si Si Y Si Si Y Si Si Y Si Si Y Si Si Y Si Si Y Si Si Y Si Si Y Si Si Y Si Si Y Si Si Y Si Si Y Si Si Y Si Si Y Si Si Y Si Si Y Si Si Y Si Si Y Si Si Y Si Si Y Si Si Y Si Si Y Si", "substrate_atoms": 72, "positions_from_the_learned_potential_A": [[2.13, 4.37, 7.38], [8.55, 17.26, 8.06], [2.14, 3.13, 9.64], [8.56, 1.5, 9.68], [0.0, 0.02, 11.76], [2.14, 4.54, 11.84], [0.13, 1.52, 13.79], [2.24, 2.91, 13.77], [0.04, 0.3, 16.13], [2.22, 4.49, 15.77], [4.32, 5.59, 18.67], [4.55, 1.75, 17.75], [2.13, 10.25, 7.38], [8.55, 5.49, 8.06], [2.14, 9.02, 9.64], [8.56, 7.38, 9.68], [0.0, 5.9, 11.76], [2.14, 10.42, 11.84], [8.5, 7.61, 13.61], [2.15, 8.85, 13.9], [0.01, 5.92, 15.53], [1.86, 10.48, 16.09], [2.19, 10.68, 18.61], [3.37, 8.09, 18.56], [2.13, 16.14, 7.38], [8.55, 11.37, 8.06], [2.14, 14.9, 9.64], [8.56, 13.27, 9.68], [0.0, 11.79, 11.76], [2.14, 16.31, 11.84], [8.48, 13.28, 13.96], [2.03, 14.74, 13.89], [8.16, 12.0, 16.32], [2.3, 16.39, 15.99], [3.27, 17.13, 18.54], [4.12, 13.85, 17.79], [6.41, 4.37, 7.38], [4.27, 17.26, 8.06], [6.42, 3.13, 9.64], [4.28, 1.5, 9.68], [4.28, 0.02, 11.76], [6.42, 4.54, 11.84], [4.43, 1.64, 13.67], [6.6, 2.92, 13.79], [4.51, 0.1, 15.72], [6.61, 4.21, 16.01], [7.51, 3.76, 18.55], [1.04, 2.39, 17.78], [6.41, 10.25, 7.38], [4.27, 5.49, 8.06], [6.42, 9.02, 9.64], [4.28, 7.38, 9.68], [4.28, 5.9, 11.76], [6.42, 10.42, 11.84], [4.24, 7.36, 13.96], [6.29, 8.85, 13.85], [4.48, 5.96, 16.25], [6.11, 10.19, 16.06], [5.96, 9.03, 18.51], [8.22, 7.65, 17.46], [6.41, 16.14, 7.38], [4.27, 11.37, 8.06], [6.42, 14.9, 9.64], [4.28, 13.27, 9.68], [4.28, 11.79, 11.76], [6.42, 16.31, 11.84], [4.18, 13.39, 13.72], [6.37, 14.67, 13.78], [4.1, 11.97, 15.89], [6.49, 16.04, 15.93], [6.51, 14.81, 18.39], [0.42, 15.66, 18.75], [4.06, 14.33, 32.94], [4.92, 11.68, 31.81], [4.07, 14.33, 30.64], [5.78, 13.44, 29.34], [3.21, 12.56, 28.14], [5.78, 13.44, 27.0], [4.92, 11.68, 25.72], [4.06, 14.33, 24.54], [4.93, 11.7, 23.37], [3.25, 12.59, 22.02], [5.76, 13.45, 20.88], [7.83, 12.76, 18.68], [5.77, 0.2, 32.94], [6.63, 15.21, 31.81], [5.78, 0.2, 30.64], [7.49, 16.98, 29.34], [4.92, 16.09, 28.14], [7.49, 16.98, 27.0], [6.63, 15.21, 25.72], [5.77, 0.2, 24.55], [6.64, 15.19, 23.36], [4.91, 16.1, 22.08], [7.46, 17.0, 21.01], [1.37, 0.36, 19.54], [0.63, 16.09, 32.94], [1.49, 13.45, 31.81], [0.64, 16.1, 30.64], [2.35, 15.21, 29.34], [8.35, 14.33, 28.14], [2.35, 15.21, 27.0], [1.5, 13.44, 25.72], [0.64, 16.09, 24.54], [1.5, 13.43, 23.37], [8.34, 14.32, 22.03], [2.36, 15.19, 21.02], [4.97, 16.1, 19.75], [4.06, 5.5, 32.94], [4.92, 2.85, 31.81], [4.07, 5.5, 30.64], [5.78, 4.61, 29.34], [3.21, 3.73, 28.14], [5.78, 4.62, 27.0], [4.92, 2.85, 25.72], [4.06, 5.5, 24.57], [4.91, 2.85, 23.38], [3.19, 3.71, 22.04], [5.8, 4.57, 20.98], [8.39, 5.65, 19.73], [7.48, 3.73, 32.94], [8.34, 1.09, 31.81], [7.49, 3.73, 30.64], [0.64, 2.85, 29.34], [6.63, 1.97, 28.14], [0.64, 2.85, 27.0], [8.34, 1.08, 25.72], [7.49, 3.72, 24.59], [8.36, 1.09, 23.35], [6.62, 1.97, 22.06], [0.61, 2.9, 20.85], [3.19, 3.81, 19.7], [2.35, 1.97, 32.94], [3.21, 16.98, 31.81], [2.35, 1.97, 30.64], [4.06, 1.08, 29.34], [1.5, 0.2, 28.14], [4.07, 1.08, 27.0], [3.21, 16.98, 25.72], [2.35, 1.96, 24.55], [3.17, 17.01, 23.34], [1.49, 0.25, 21.94], [4.05, 1.09, 20.85], [6.59, 1.88, 19.69], [5.77, 9.03, 32.94], [6.63, 6.38, 31.81], [5.78, 9.03, 30.64], [7.49, 8.15, 29.34], [4.92, 7.26, 28.14], [7.49, 8.15, 27.0], [6.63, 6.38, 25.72], [5.78, 9.04, 24.56], [6.59, 6.37, 23.39], [4.92, 7.23, 21.99], [7.47, 8.19, 21.16], [1.22, 9.02, 19.82], [0.63, 7.27, 32.94], [1.49, 4.62, 31.81], [0.64, 7.27, 30.64], [2.35, 6.38, 29.34], [8.35, 5.5, 28.14], [2.35, 6.38, 27.0], [1.5, 4.62, 25.72], [0.64, 7.27, 24.56], [1.5, 4.6, 23.38], [8.32, 5.48, 22.13], [2.32, 6.41, 21.02], [6.32, 6.69, 18.97], [7.48, 12.56, 32.94], [8.34, 9.91, 31.81], [7.49, 12.56, 30.64], [0.64, 11.68, 29.34], [6.63, 10.8, 28.14], [0.64, 11.68, 27.0], [8.34, 9.91, 25.72], [7.49, 12.57, 24.57], [8.34, 9.96, 23.38], [6.65, 10.87, 22.04], [0.67, 11.69, 21.02], [3.11, 12.48, 19.67], [2.35, 10.8, 32.94], [3.21, 8.15, 31.81], [2.35, 10.8, 30.64], [4.06, 9.91, 29.34], [1.5, 9.03, 28.14], [4.07, 9.91, 27.0], [3.21, 8.15, 25.72], [2.36, 10.8, 24.59], [3.26, 8.13, 23.38], [1.55, 9.08, 22.14], [4.11, 9.93, 20.98], [6.65, 10.89, 19.65]], "relaxed_positions_A": [[2.13, 4.37, 7.38], [8.55, 17.26, 8.06], [2.14, 3.13, 9.64], [8.56, 1.5, 9.68], [0.0, 0.02, 11.76], [2.14, 4.54, 11.84], [0.13, 1.51, 13.77], [2.25, 2.85, 13.71], [0.05, 0.3, 16.12], [2.31, 4.44, 15.68], [4.32, 5.59, 18.67], [4.5, 1.79, 17.84], [2.13, 10.25, 7.38], [8.55, 5.49, 8.06], [2.14, 9.02, 9.64], [8.56, 7.38, 9.68], [0.0, 5.9, 11.76], [2.14, 10.42, 11.84], [8.53, 7.58, 13.63], [2.16, 8.85, 13.92], [0.1, 5.9, 15.56], [1.89, 10.46, 16.07], [2.21, 10.68, 18.64], [3.36, 8.08, 18.63], [2.13, 16.14, 7.38], [8.55, 11.37, 8.06], [2.14, 14.9, 9.64], [8.56, 13.27, 9.68], [0.0, 11.79, 11.76], [2.14, 16.31, 11.84], [8.48, 13.28, 13.94], [2.03, 14.74, 13.89], [8.18, 12.03, 16.33], [2.29, 16.35, 15.94], [3.26, 17.12, 18.59], [4.11, 13.81, 17.75], [6.41, 4.37, 7.38], [4.27, 17.26, 8.06], [6.42, 3.13, 9.64], [4.28, 1.5, 9.68], [4.28, 0.02, 11.76], [6.42, 4.54, 11.84], [4.45, 1.62, 13.68], [6.6, 2.91, 13.78], [4.5, 0.09, 15.77], [6.66, 4.22, 15.96], [7.48, 3.78, 18.51], [1.03, 2.42, 17.77], [6.41, 10.25, 7.38], [4.27, 5.49, 8.06], [6.42, 9.02, 9.64], [4.28, 7.38, 9.68], [4.28, 5.9, 11.76], [6.42, 10.42, 11.84], [4.26, 7.39, 13.91], [6.33, 8.85, 13.84], [4.5, 6.0, 16.21], [6.13, 10.14, 16.06], [5.86, 9.04, 18.61], [8.18, 7.66, 17.46], [6.41, 16.14, 7.38], [4.27, 11.37, 8.06], [6.42, 14.9, 9.64], [4.28, 13.27, 9.68], [4.28, 11.79, 11.76], [6.42, 16.31, 11.84], [4.19, 13.4, 13.69], [6.38, 14.67, 13.78], [4.13, 11.95, 15.83], [6.49, 16.01, 15.95], [6.53, 14.8, 18.43], [0.43, 15.73, 18.77], [4.06, 14.35, 33.02], [4.92, 11.7, 31.89], [4.06, 14.35, 30.72], [5.77, 13.47, 29.42], [3.21, 12.58, 28.23], [5.78, 13.47, 27.09], [4.92, 11.7, 25.81], [4.07, 14.35, 24.59], [4.93, 11.72, 23.41], [3.25, 12.62, 22.06], [5.75, 13.46, 20.94], [7.81, 12.74, 18.73], [5.77, 0.23, 33.02], [6.63, 15.24, 31.89], [5.77, 0.23, 30.72], [7.49, 17.0, 29.42], [4.92, 16.12, 28.23], [7.49, 17.0, 27.09], [6.63, 15.23, 25.81], [5.78, 0.24, 24.58], [6.65, 15.22, 23.37], [4.92, 16.12, 22.1], [7.46, 17.03, 21.04], [1.39, 0.4, 19.56], [0.63, 16.12, 33.02], [1.49, 13.47, 31.89], [0.64, 16.12, 30.72], [2.35, 15.23, 29.42], [8.34, 14.35, 28.23], [2.35, 15.23, 27.09], [1.49, 13.47, 25.81], [0.64, 16.11, 24.6], [1.51, 13.46, 23.4], [8.34, 14.32, 22.06], [2.37, 15.21, 21.04], [4.99, 16.1, 19.73], [4.06, 5.52, 33.02], [4.92, 2.87, 31.89], [4.06, 5.52, 30.72], [5.77, 4.64, 29.42], [3.21, 3.76, 28.23], [5.78, 4.64, 27.09], [4.92, 2.87, 25.81], [4.06, 5.51, 24.61], [4.89, 2.86, 23.38], [3.19, 3.73, 22.03], [5.8, 4.58, 21.03], [8.41, 5.66, 19.68], [7.48, 3.76, 33.02], [8.34, 1.11, 31.89], [7.49, 3.76, 30.72], [0.64, 2.87, 29.42], [6.63, 1.99, 28.23], [0.64, 2.87, 27.09], [8.34, 1.11, 25.81], [7.48, 3.73, 24.64], [8.35, 1.12, 23.35], [6.61, 2.0, 22.07], [0.61, 2.9, 20.84], [3.18, 3.8, 19.64], [2.34, 1.99, 33.02], [3.2, 17.0, 31.89], [2.35, 1.99, 30.72], [4.06, 1.11, 29.42], [1.5, 0.22, 28.23], [4.06, 1.11, 27.09], [3.21, 17.0, 25.81], [2.35, 1.97, 24.58], [3.18, 17.02, 23.35], [1.48, 0.26, 21.97], [4.05, 1.11, 20.92], [6.59, 1.91, 19.66], [5.77, 9.05, 33.02], [6.63, 6.41, 31.89], [5.77, 9.06, 30.72], [7.49, 8.17, 29.42], [4.92, 7.29, 28.23], [7.49, 8.17, 27.09], [6.63, 6.4, 25.81], [5.78, 9.05, 24.61], [6.6, 6.37, 23.42], [4.91, 7.25, 22.05], [7.47, 8.2, 21.2], [1.19, 9.0, 19.78], [0.63, 7.29, 33.02], [1.49, 4.64, 31.89], [0.64, 7.29, 30.72], [2.35, 6.4, 29.42], [8.34, 5.52, 28.23], [2.35, 6.4, 27.09], [1.49, 4.64, 25.81], [0.63, 7.28, 24.61], [1.5, 4.58, 23.39], [8.33, 5.48, 22.14], [2.33, 6.41, 21.06], [6.33, 6.67, 18.99], [7.48, 12.59, 33.02], [8.34, 9.94, 31.89], [7.49, 12.59, 30.72], [0.64, 11.7, 29.42], [6.63, 10.82, 28.23], [0.64, 11.7, 27.09], [8.34, 9.94, 25.81], [7.49, 12.6, 24.59], [8.34, 9.96, 23.43], [6.64, 10.88, 22.06], [0.68, 11.68, 21.08], [3.11, 12.51, 19.68], [2.34, 10.82, 33.02], [3.2, 8.17, 31.89], [2.35, 10.82, 30.72], [4.06, 9.94, 29.42], [1.5, 9.05, 28.23], [4.06, 9.94, 27.09], [3.21, 8.17, 25.81], [2.37, 10.83, 24.63], [3.24, 8.15, 23.43], [1.51, 9.05, 22.17], [4.07, 9.96, 21.09], [6.62, 10.91, 19.69]], "largest_force_eV_per_A": 0.021}, "notes_on_the_results": {"warnings": ["The joined cell has rearranged, moving an atom of Cu in Cu₂GeTe₃ by 3.5 Å and an atom of Si in YSi₂ by 1.9 Å, and another search could end elsewhere.", "The crystals have begun to react or mix, and the values include that. These atoms have lost at least half of their shortest bonds to their own crystal, and are bonded to the other: 1 Cu of Cu₂GeTe₃ (from Te to Si)."]}, "run_times": ["structure search with the learned potential PET-MAD and D3 (192 atoms): 482 s on 16 vCPUs (AMD EPYC).", "r²SCAN+rVV10 relaxation of a slab in our DFT code, 3 runs (72 to 192 atoms): 123 to 593 s each on 16 vCPUs (AMD EPYC, Intel Xeon).", "r²SCAN+rVV10 single point of a slab in our DFT code, 3 runs (72 to 192 atoms): 69 to 900 s each on 16 vCPUs (AMD EPYC, Intel Xeon)."]}